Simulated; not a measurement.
{"material": "rutile TiO₂ with 2 Al for Ti and 1 O vacancy in 16 formula units, in the lowest arrangement found, as a (100) film clamped to the lattice of RuO₂", "wanted": "its permittivity, soft modes and gap, as a capacitor's dielectric", "series": ["rutile TiO₂ with 2 Al for Ti and 1 O vacancy in 16 formula units, in the lowest arrangement found, as a (hkl) film clamped to the lattice of RuO₂: the film's plane changes", "rutile TiO₂ with n times 2 Al for Ti and 1 O vacancy, in the lowest arrangement found, as a (100) film clamped to the lattice of RuO₂: the share changes"], "method": "Plane-wave PAW DFT in VASP 6.6.1 (a patched build, r10), at 0 K and without spin, in a neutral periodic cell, Ti₁₄Al₂O₃₁. It has a cutoff of 600 eV, mostly the GW potentials, a correction for Pulay stress, and 8 k-points, moved a quarter of a step off Γ. The learned potential PET-MAD relaxed all 44 distinct arrangements of the added and missing atoms, and the film keeps the stress-free cell's. It then searched for distortions from 33 shaken starts, and PBEsol relaxed its lowest 2 minima and went on from the lowest. The arrangements had two searches, of which the second and longer favoured symmetric ones, and replaced the first only if PBEsol put it 3 meV per formula unit lower. Each functional relaxed the atoms and the lattice itself, and went on downhill wherever a vibration at Γ was unstable, alone or with a strain, whose stiffness was taken from the learned potential. So only distortions with this cell's period were tried. The film is a bulk cell with no surfaces, which can stretch and shear out of its plane. Its strain is counted from the stress-free cell's lattice in the same functional, with the shear that its dopants' order gives it, and is positive in tension. The electrode gives only its lattice, which is relaxed in that functional without spin. The misfit is between the two crystals' lattices, each averaged to its ideal phase's symmetry. Force constants are by central differences: along all 138 directions in PBEsol, and along the soft and polar ones (14 in r²SCAN+rVV10 and 14 in the LDA) in the others, with PBEsol's between the rest. Optical permittivities and Born charges are by perturbation theory, which VASP doesn't have for meta-GGAs. So each permittivity that is labelled r²SCAN+rVV10 has that functional's structure and forces, but PBEsol's optical part and Born charges on that structure. For fields of 1 MV/cm, the atoms are relaxed at fixed strain under the field's forces on their zero-field Born charges, with the symmetry that the field leaves. Gaps are on a finer mesh through Γ. A hybrid's is for the r²SCAN+rVV10 structure, as PBEsol's gap there plus the hybrid's change from it on a coarse mesh. The dielectric-dependent hybrid is PBE0 with its share of exact exchange set to 1 over PBEsol's mean optical permittivity there.", "definitions": "Permittivities are relative and at fixed strain, for one domain with classical ions at 0 K, and have no part from moving walls, hopping defects or carriers. a, b and c are the conventional axes of the ideal rutile structure, as this cell deforms them. Where it shears them, values along a, b and c are along the three perpendicular directions that lie nearest to them. A mean is a third of the trace. A numerical range is for every force constant being 0.1 eV/Å² stiffer or softer, and a permittivity is given as over a value where a direction that carries a dipole is too flat to resolve. The permittivity between two fields is the change in electric displacement over the change in field, each applied to the relaxed cell. An axis's soft mode is the lowest transverse vibration that gives at least a tenth of the ions' permittivity along it, or else the one that gives most. Where several give about a tenth, a slight change in the forces can change which that is. Even with no strain, a film's plane can split equal vibrations, and so their share. A negative frequency is an imaginary one. A polar distortion is one that allows a polarisation which the ions on their ideal sites wouldn't, and may be only a dopant's off-centring. Shifts are from the nearest ideal sites, less the anions' mean shift. Their polarisation has no part from the electrons, and includes that of the atoms that move around a dopant or vacancy, which isn't ferroelectricity. Space groups hold within 0.012 Å, and coordinations are Hoppe's effective ones. A cell's framework is the bonds of the cations on Ti's sites, up to 1.3 times each one's mean length. The cell counts as its phase while it keeps most of the ideal framework's bonds, gains few others, and keeps roughly its shape, so it may be tilted, distorted, or rebuilt around a dopant.", "known_errors": ["Against measurements, where the first method is judged by marks that were set beforehand. In these checks alone, a cell with any polar distortion counts as having a 1/ε of 0, since none of the measured crystals is ferroelectric.", "1/ε of rutile, anatase, SnO₂ and GeO₂ at room temperature, in r²SCAN+rVV10, PBEsol and the LDA: 7 values are off by a mean 27%, 31% and 21%, or with signs −23%, −31% and −19% (mark 20%). That misses.", "1/ε of rutile, titanates and BaZrO₃ under 50 K, in r²SCAN+rVV10, PBEsol and the LDA: 6 values are off by a mean 32%, 49% and 31%, or with signs −27%, −49% and −2.7% (mark 20%). That misses.", "1/ε between undoped oxides or their axes, in r²SCAN+rVV10, PBEsol and the LDA: 20 changes are off by 23%, 24% and 26% of their mean size (mark 50%); the sign is right in 20, 20 and 20 of 20 (mark 80%). That passes. Scored again afterwards, with each polar cell's own permittivity: 20 changes are off by 24%, 26% and 26% of their mean size; the sign is right in 20, 19 and 20 of 20.", "1/ε with doping or alloying, in rutile, perovskites and MgO, where Al in rutile has only a sign, in r²SCAN+rVV10, PBEsol and the LDA: 7 changes are off by 132%, 122% and 136% of their mean size (mark 50%); the sign is right in 8, 5 and 7 of 10 (mark 80%). That misses. Scored again afterwards, with each polar cell's own permittivity: 7 changes are off by 62%, 72% and 63% of their mean size; the sign is right in 8, 6 and 7 of 10.", "Anatase's soft mode under strain, with no measurement on strained rutile, in r²SCAN+rVV10, PBEsol and the LDA: 3 changes are off by 113%, 121% and 62% of their mean size (mark 50%); the sign is right in 3, 3 and 3 of 3 (mark 100%). That misses.", "SrTiO₃'s permittivity between ±1 MV/cm at room temperature, from a fit that is probably extrapolated, and which of two directions in rutile a field lowers more, in r²SCAN+rVV10, PBEsol and the LDA: 1 value is off by 39%, 54% and 17%, or with signs 39%, 54% and 17% (mark 30%); the sign is right in 1, 1 and 1 of 1 (mark 100%). That misses.", "Undoped oxides' soft modes at room temperature, in r²SCAN+rVV10, PBEsol and the LDA: 11 values are off by a mean 17%, 27% and 15%, or with signs −14%, −27% and −9% (mark 15%). That misses.", "Lattice constants from rutile to RuO₂, IrO₂ and SnO₂, in r²SCAN+rVV10, PBEsol and the LDA: 6 changes are off by 10%, 17% and 16% of their mean size (mark 20%); the sign is right in 6, 6 and 6 of 6 (mark 100%). That passes.", "Undoped oxides' lattice constants at room temperature, in r²SCAN+rVV10, PBEsol and the LDA: 12 values are off by a mean 0.2%, 0.3% and 1.2%, or with signs −0.2%, −0.3% and −1.2% (mark 0.5%). That passes.", "Undoped oxides' optical permittivity, which for the first method is PBEsol's on its structure, in r²SCAN+rVV10, PBEsol and the LDA: 7 values are off by a mean 15%, 16% and 15%, or with signs 15%, 16% and 15% (mark 10%). That misses.", "Undoped oxides' gaps, mostly optical ones, in HSE06, the dielectric-dependent hybrid, r²SCAN+rVV10, PBEsol and the LDA: 18 values are off by a mean 8%, 6%, 29%, 42% and 40%, or with signs −2.6%, 3.0%, −29%, −42% and −40% (mark 10%); 11 changes are off by 38%, 20%, 38%, 48% and 43% of their mean size (mark 50%); the sign is right in 10, 11, 10, 9 and 10 of 11 (mark 80%). That passes.", "Undoped rutile TiO₂ is much too soft here. Its permittivity in r²SCAN+rVV10 is about 270 along a and 440 along c, against a measured 90 and 167 at room temperature, and 115 and 251 at 4 K (Samara and Peercy). So it probably turns polar too readily with strain or dopants. In PBEsol even the stress-free crystal distorts, by its vibration at (½, ½, ¼), which the real one doesn't.", "A ferroelectric cell's permittivity is that of one frozen domain. So a dopant or strain that makes it more polar can lower it here, and yet raise it at room temperature, by bringing the Curie point nearer. No such permittivity has a check against measurements.", "A finer k-mesh moved a soft mode's force constant by up to 0.1 eV/Å² in rutile, anatase and SrTiO₃, which is about 3% of a permittivity of 100, and 30% of one of 1,000. Equivalent axes can differ by as much. Four cases were repeated whole on finer meshes, which moved their gaps by under 1%.", "In the first 63 repeats in Quantum ESPRESSO, with other potentials, PBEsol's 1/ε differed by a median 3%. Soft crystals differed more: KTaO₃'s permittivity was about 330 here and 2,500 there, and BaO's 109 and 75.", "A doped cell is one arrangement, and not an average over them. So the arrangement, and the cell's shape, can decide the sign of a change, and of a trend with the share.", "The learned potential slightly favours polar forms. Of the first 135 cells that were searched again from another seed, two ended lower, by 1 and 4 meV per formula unit. "], "doubts": ["Some of these results are doubtful; see the notes after them."], "static_permittivity_normal_to_the_film": {"r²SCAN+rVV10": 68.5, "PBEsol": 73.9, "LDA": 71.1}, "static_permittivity_along_a_b_c": {"r²SCAN+rVV10": [68.3, 66.7, 89.1], "PBEsol": [73.6, 71.4, 103], "LDA": [70.8, 69.4, 92.1]}, "mean_static_permittivity": {"r²SCAN+rVV10": 74.7, "PBEsol": 82.8, "LDA": 77.5}, "principal_static_permittivities": {"r²SCAN+rVV10": [56.9, 78.1, 89.2], "PBEsol": [54.6, 88.9, 105], "LDA": [55.6, 84.6, 92.2]}, "optical_permittivity_along_a_b_c": {"PBEsol on the r²SCAN+rVV10 structure": [6.39, 6.33, 7.11], "PBEsol": [6.32, 6.25, 7.0], "LDA": [6.44, 6.39, 7.18]}, "normal to the film": {"static_permittivity's_numerical_range": {"r²SCAN+rVV10": [66.0, 71.3], "PBEsol": [70.0, 79.2], "LDA": [67.7, 75.6]}, "permittivity_between_fields_of_±1_MV_per_cm": {"r²SCAN+rVV10": 67.9, "PBEsol": 71.6, "LDA": 69.3}, "polarisation_gained_in_each_field_uC_per_cm2": {"r²SCAN+rVV10": [5.83, 6.01], "PBEsol": [6.02, 6.49], "LDA": [5.9, 6.2]}, "energy_stored_in_each_field_J_per_cm3": {"r²SCAN+rVV10": [2.88, 2.99], "PBEsol": [2.93, 3.2], "LDA": [2.89, 3.08]}}, "soft_mode_along_a_b_c_per_cm": {"r²SCAN+rVV10": [73, 73, 91], "PBEsol": [54, 54, 80], "LDA": [53, 53, 92]}, "its_share_of_the_ions'_permittivity": {"r²SCAN+rVV10": [0.12, 0.12, 0.32], "PBEsol": [0.16, 0.16, 0.49], "LDA": [0.13, 0.13, 0.24]}, "the_cell's_lowest_and_highest_optical_vibration_per_cm": {"PBEsol": [54, 872]}, "gap_eV": {"r²SCAN+rVV10": 2.44, "PBEsol": 2.09, "LDA": 2.02, "HSE06": 3.63, "dielectric-dependent hybrid": 3.44}, "dielectric-dependent_hybrid's_share_of_exact_exchange": 0.151, "space_group": {"r²SCAN+rVV10": "P1, with a polar distortion", "PBEsol": "P1, with a polar distortion", "LDA": "P1, with a polar distortion"}, "a_b_c_A": {"r²SCAN+rVV10": [4.503, 4.466, 3.106], "PBEsol": [4.523, 4.466, 3.094], "LDA": [4.469, 4.43, 3.077]}, "angles_deg": {"r²SCAN+rVV10": [90.0, 90.0, 89.1], "PBEsol": [90.0, 90.0, 89.0], "LDA": [90.0, 90.0, 89.1]}, "volume_per_formula_unit_A3": {"r²SCAN+rVV10": 31.23, "PBEsol": 31.24, "LDA": 30.46}, "mean_polar_shift_of_Ti_along_a_b_c_A": {"r²SCAN+rVV10": [0.042, 0.041, 0.105], "PBEsol": [0.044, 0.042, 0.119], "LDA": [0.041, 0.04, 0.102]}, "polarisation_of_the_ions'_shifts_by_formal_charges_uC_per_cm2": {"r²SCAN+rVV10": 21.2, "PBEsol": 23.7, "LDA": 21.1}, "as_a_film": {"normal_along_a_b_c": [1.0, -0.01, 0.0], "electrode's_a_c_A": {"r²SCAN+rVV10": [4.466, 3.106], "PBEsol": [4.466, 3.094], "LDA": [4.43, 3.077]}, "strain_of_a_c_that_sets_the_plane_percent": {"r²SCAN+rVV10": [-2.24, 5.62], "PBEsol": [-2.48, 5.49], "LDA": [-2.33, 5.67]}, "mean_stress_in_the_plane_GPa": {"r²SCAN+rVV10": 7.2, "PBEsol": 6.2, "LDA": 7.3}, "energy_over_the_stress-free_cell_meV_per_formula_unit": {"r²SCAN+rVV10": 91.1, "PBEsol": 79.9, "LDA": 91.1}}, "what_explains_them_in_r²SCAN+rVV10": {"by_element": {"Al": {"mean_bond_A": 1.918, "shortest_bond_A": 1.879, "coordination": 5.9, "largest_shift_A": 0.07, "mean_PBEsol_born_charge_along_a_b_c_e": [4.01, 3.99, 3.53]}, "Ti": {"mean_bond_A": 1.937, "shortest_bond_A": 1.754, "coordination": 5.2, "largest_shift_A": 0.45, "mean_PBEsol_born_charge_along_a_b_c_e": [5.6, 5.54, 6.38]}, "O": {"largest_shift_A": 0.2, "mean_PBEsol_born_charge_along_a_b_c_e": [-2.79, -2.76, -3.11]}}, "framework's_bonds": {"ideal": 93, "lost": 0, "new": 0}, "cations_on_the_sites_beside_each_anion_vacancy": ["Ti Ti Ti"], "valence_edge": {"over_the_mean_potential_at_the_oxygen_cores_eV": 122.71, "elements'_shares": {"O": 0.99}}, "conduction_edge": {"over_the_mean_potential_at_the_oxygen_cores_eV": 125.15, "elements'_shares": {"Ti": 0.93, "O": 0.06}}}, "changes": {"from": "rutile TiO₂ with 2 Al for Ti and 1 O vacancy in 16 formula units, in the lowest arrangement found, as a (100) film at 0% biaxial strain", "1000 over the static permittivity normal to the film": {"r²SCAN+rVV10": 4.1, "PBEsol": 4.7, "LDA": 1.7, "methods_agree_on_the_sign": "yes"}, "1000 over the mean static permittivity": {"r²SCAN+rVV10": 10.8, "PBEsol": 6.2, "LDA": 7.9, "methods_agree_on_the_sign": "yes"}, "the permittivity between fields of ±1 MV/cm normal to the film": {"r²SCAN+rVV10": -19.2, "PBEsol": -35.4, "LDA": -7.4, "methods_agree_on_the_sign": "yes"}, "the gap, in eV": {"r²SCAN+rVV10": 0.13, "PBEsol": 0.08, "LDA": 0.09, "HSE06": 0.12, "dielectric-dependent hybrid": 0.14, "methods_agree_on_the_sign": "yes"}}, "r²SCAN+rVV10_structure": {"cell_A": [[4.546, 4.495, 6.212], [4.546, 4.495, -6.213], [-4.461, 4.437, -6.212]], "fractional_positions": {"Al": "0.1217 0.3687 0.0000; 0.3635 0.1264 0.9996", "Ti": "0.0054 0.0075 0.0002; 0.1320 0.8645 0.4946; 0.0142 0.4797 0.5102; 0.3805 0.6138 0.4956; 0.2579 0.2354 0.4970; 0.6375 0.3592 0.5055; 0.5034 0.9906 0.4886; 0.8849 0.1090 0.5044; 0.2702 0.7602 0.9996; 0.6321 0.9247 0.0006; 0.4751 0.4773 0.0008; 0.9184 0.6372 0.0001; 0.7574 0.2731 0.9995; 0.7613 0.7320 0.5035", "O": "0.0938 0.0966 0.5009; 0.2203 0.2760 0.7011; 0.4692 0.0218 0.7050; 0.0142 0.4758 0.2951; 0.1149 0.5914 0.0011; 0.2718 0.2226 0.3007; 0.1454 0.1523 0.9989; 0.3369 0.3412 0.0010; 0.5867 0.1200 0.0010; 0.0230 0.9672 0.8070; 0.2894 0.7247 0.8076; 0.1479 0.6513 0.5005; 0.3396 0.8516 0.4914; 0.5272 0.4867 0.8069; 0.2166 0.7754 0.1930; 0.3960 0.4018 0.4991; 0.5939 0.5965 0.5008; 0.7689 0.2217 0.8072; 0.4823 0.5327 0.1930; 0.6466 0.1526 0.4978; 0.8491 0.3417 0.5109; 0.7212 0.2936 0.1937; 0.9628 0.0295 0.1928; 0.7204 0.7721 0.7037; 0.9719 0.5242 0.6993; 0.5179 0.9765 0.2983; 0.3990 0.9154 0.9990; 0.7633 0.7256 0.2946; 0.8359 0.8418 0.0006; 0.9093 0.4063 0.9991; 0.8966 0.9014 0.4992"}}, "notes_on_the_results": {"doubts": ["In r²SCAN+rVV10, PBEsol and the LDA the cell is polar, so its permittivity may be a frozen ferroelectric's, and far from that at room temperature."]}, "run_times": ["a search with the learned potential PET-MAD, 3 runs (12 to 47 atoms): 31 to 302 s each on 16 vCPUs (AMD EPYC).", "a search with the learned potential PET-MAD (47 atoms): 489 s on 32 vCPUs (AMD EPYC).", "PBEsol relaxation in VASP, 8 runs (47 atoms): 402 to 1,036 s each on 32 vCPUs (AMD EPYC, Intel Xeon).", "PBEsol forces on displaced atoms in VASP, 36 runs (47 atoms): 895 to 2,629 s each on 32 vCPUs (AMD EPYC, Intel Xeon).", "PBEsol relaxation in VASP (12 atoms): 276 s on 16 vCPUs (AMD EPYC).", "r²SCAN+rVV10 relaxation in VASP, 4 runs (47 atoms): 1,274 to 1,825 s each on 32 vCPUs (AMD EPYC, Intel Xeon).", "PBEsol permittivity and Born charges by perturbation theory in VASP, 3 runs (47 atoms): 2,467 to 4,740 s each on 32 vCPUs (AMD EPYC, Intel Xeon).", "r²SCAN+rVV10 forces on displaced atoms in VASP, 14 runs (47 atoms): 810 to 1,998 s each on 32 vCPUs (AMD EPYC, Intel Xeon).", "r²SCAN+rVV10 relaxation in VASP (12 atoms): 988 s on 16 vCPUs (AMD EPYC).", "r²SCAN+rVV10 relaxation under constant forces in VASP, 2 runs (47 atoms): 2,253 to 2,663 s each on 32 vCPUs (AMD EPYC).", "r²SCAN+rVV10 levels on a fine mesh in VASP (47 atoms): 1,337 s on 32 vCPUs (AMD EPYC).", "PBEsol relaxation under constant forces in VASP, 2 runs (47 atoms): 402 to 468 s each on 32 vCPUs (Intel Xeon).", "PBEsol levels on a fine mesh in VASP, 3 runs (47 atoms): 495 to 936 s each on 32 vCPUs (AMD EPYC, Intel Xeon).", "LDA relaxation in VASP, 2 runs (47 atoms): 500 to 993 s each on 32 vCPUs (AMD EPYC, Intel Xeon).", "LDA forces on displaced atoms in VASP, 6 runs (47 atoms): 435 to 1,456 s each on 32 vCPUs (AMD EPYC, Intel Xeon).", "LDA relaxation in VASP (12 atoms): 507 s on 16 vCPUs (AMD EPYC).", "LDA permittivity and Born charges by perturbation theory in VASP (47 atoms): 2,334 s on 32 vCPUs (AMD EPYC).", "LDA relaxation under constant forces in VASP, 2 runs (47 atoms): 705 to 871 s each on 32 vCPUs (AMD EPYC).", "LDA levels on a fine mesh in VASP (47 atoms): 754 s on 32 vCPUs (AMD EPYC).", "HSE06 single point in VASP, 2 runs (47 atoms): 1,498 to 1,633 s each on 32 vCPUs (AMD EPYC, Intel Xeon).", "dielectric-dependent hybrid single point in VASP (47 atoms): 1,319 s on 32 vCPUs (Intel Xeon)."]}